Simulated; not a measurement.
{"reaction": "[Ni(H₂O)₆]²⁺ + C₂H₃N₃ ⇌ [Ni(C₂H₃N₃)(H₂O)₅]²⁺ + H₂O", "what": "Binding of C₂H₃N₃, to give Ni(II) with 1 × 1,2,3-triazole, at a net charge of +2", "ligand": {"name": "1,2,3-triazole", "as_a_neutral_molecule": "C₂H₃N₃", "SMILES_without_its_movable_protons,_and_with_its_donors_numbered": "c1c[n-:1][n:2][n:3]1"}, "about": "An equilibrium in water at 25 °C and infinite dilution, of the sort that decides what wet etches, cleans and polishes dissolve and keep in solution. A complex here has one central atom, and is given in its lowest form found, with whatever number of bound waters that has. Ions and ligands are crossed to fill series, so many of these species would really precipitate, polymerise or react further, or form too slowly to be seen, and none of that is considered.", "series": ["Binding of C₂H₃N₃, to give M(II) with 1 × 1,2,3-triazole, at a net charge of +2", "Binding of L, with a charge of 0, to give Ni(II) with 1 × L, at a net charge of +2", "Binding of C₂H₃N₃, to give Ni(II) with n × 1,2,3-triazole, at a net charge of +2"], "method": {"solvent": "There are two models of the water, both inside a continuum. The fuller one gives each solute 12 explicit outer waters, beyond any that are bound to its centre. The other has no outer waters. The continuum has no hydrogen bonds, and hydrates small or highly charged ions too weakly, so without outer waters a reaction that neutralises charge is often too favourable by many powers of ten.", "structures": "The learned potential OrbMol-v2, with a cheap continuum and corrections from DFT, searched the number of bound waters, the donors, the protons' places, the shape and the conformation. The lowest forms were then relaxed in B3LYP-D4 by PySCF, in C-PCM water with SMD's radii, with def2-SVP on H to F, def2-TZVP on heavier atoms (less the main groups' f functions), and diffuse functions on N, chalcogens and halogens. They were ranked by their free energy in ωB97M-V, the main method, less 8 kJ/mol for each bound water, which is our estimate of its gain from outer waters. The lowest was given outer waters, as were any close second and any likely form with one or two more bound waters, which may last only among outer ones. The lowest of those was then taken, by that method and the potential's vibrations, or by DFT's own where those were in doubt. It's used in every method. The model with no outer waters uses the form from which that cluster was begun, which needn't be its own lowest. Except under its clusters, a species is described below as it is with no outer waters.", "outer_waters": "The learned potential searched about 250 arrangements of the outer waters on that form, and B3LYP-D4 relaxed the whole of the likeliest cluster in which the solute keeps its protons and ligands. Its vibrations are from one-sided differences of DFT's forces, less the potential's estimate of their anharmonic error. A solute X has the chemical potential of X(H₂O)₁₂, less that of (H₂O)₁₂ at a twelfth of the liquid's concentration. One minimum so stands for the liquid's many arrangements. Bound waters may come off as it relaxes, which leaves more than 12 outer ones, and those further ones are subtracted at water's own chemical potential. The solute's conformation isn't searched again among the waters, so it may keep an inner hydrogen bond that they would really open. A free ligand, or an ion with only water's ligands, usually has the mean of two or three independent searches. Any CCSD(T) value with outer waters is ωB97M-V's, plus what CCSD(T) changes in the reaction without them, in which each proton is for this counted as H₃O⁺ less H₂O. There is none if a species has another form among the waters.", "free_energies": "All methods share the terms for nuclear motion: a rigid rotor with B3LYP-D4's unscaled harmonic vibrations, from differences of its forces, with Grimme's free-rotor entropy for modes under about 100 cm⁻¹. Small imaginary wavenumbers, which waters' nearly free turns often give, count as real. The terms include the spin's multiplicity and the symmetry number, which for a complex and its clusters is that of its donors on the nearest ideal polyhedron, halved if it's chiral and its ligand isn't. A linear complex has the whole molecule's, if that is larger. Other forms, conformers and orbital degeneracy aren't counted. Solutes are at 1 mol/L, and water is the pure liquid.", "energies": "Final energies are single points by PySCF, in the def2-TZVPD basis with density fitting, in SMD's continuum of water at 25 °C, with SMD18's radii for Br and I and at least 2 Å for each metal. Elements past Kr have def2's scalar-relativistic core potentials, and there is no other relativity, no spin–orbit coupling and no counterpoise correction. The second continuum is C-PCM, with 1.2 times the van der Waals radii (1.32 Å for H, and at least 2.4 Å for metals) and no surface tensions. The values in a vacuum are on the same structures. There most ions with two or more negative charges don't bind their last electrons, which only the basis holds in. Open shells are unrestricted. Several fillings of the centre's open shell were tried where its levels lie close. ", "water": "With outer waters, a water molecule's chemical potential is the step from (H₂O)₁₂ to (H₂O)₁₃, by the means of about 16 searches of each. Without them, it's that of one molecule in the continuum, at 55.34 mol/L.", "properties": "Charges, spins and Wiberg's bond orders are of ωB97M-V's orbitals in SMD, in intrinsic atomic orbitals that are built on the free atoms' Hartree–Fock orbitals. The frontier levels are that calculation's too, where the lowest empty one is often a diffuse state, and the dipole is about the centre of mass.", "tests": "Of 464 species that were searched again with twice the starts, 13 came out over 14 kJ/mol lower with outer waters, which is 2.5 powers of ten in a constant, and 13 as much higher. The largest fall was 25 kJ/mol. Of 925 searches of outer waters on ions that had several, 1 ended over 25 kJ/mol above their middle one, or the lower of two. Such a stray is left out, but wouldn't be noticed in a complex with a ligand, which nearly always has only one. In 189 reactions with no outer waters, ωB97M-V/def2-QZVPPD was 2.9 kJ/mol from the main method on average (4.2% of their free energies' mean size). In 189 reactions with no outer waters, ωB97M-V by Psi4 was 0.9 kJ/mol from the main method on average (1.3% of their free energies' mean size).", "runs": "The runs below include those on rival forms, whose warnings needn't apply to the forms that are used."}, "doubts": ["Some of these results are doubtful; see the notes after them."], "results": [{"model": "with 12 outer waters", "equation": "[Ni(H₂O)₆]²⁺ + C₂H₃N₃ ⇌ [Ni(C₂H₃N₃)(H₂O)₅]²⁺ + H₂O", "known_error": "Against 553 binding constants that were measured, or follow from measured constants, ωB97M-V's values with 12 outer waters were 2.5 powers of ten off on average (50% of their mean size), with a mean error of +1.8. The other methods' average misses were: PBE0-D3(BJ) 3.3, r²SCAN-D4 2.9, CCSD(T) 2.5 (on 131). Between like-charged cases that differ only in the ion or the ligand, the 2741 changes were off by 67% of their measured mean size, and 92% of the 1754 of a power of ten or more had the right sign. Within one oxidation state, the 2708 changes were off by 67% of their measured mean size, and 92% of the 1736 of a power of ten or more had the right sign. The check of ωB97M-V, whose marks were 2 powers of ten, 50% and 85%, was missed. For the 270 with a ligand that we class, like this one, as binding by one donor, the mean error was +0.3, with a standard deviation of 1.9. For the 78 with this case's charges, the mean error was +2.4, with a standard deviation of 1.8. For the 43 with this ion, the mean error was +3.4, with a standard deviation of 2.5. Too few have this ligand to give an error for those.", "scatter": "Independent searches of one solute's outer waters scatter by about 6 kJ/mol, which here is a standard deviation of about 1.3 in the value.", "log₁₀ K of binding": {"ωB97M-V": 2.4, "PBE0-D3(BJ)": 1.9, "r²SCAN-D4": 2.1}, "agreement": "The 3 methods agree in sign, and span 0.5, or 21% of ωB97M-V's value. They share the structures and the model of the water, whose errors aren't in that spread."}, {"model": "with no outer waters", "equation": "[Ni(H₂O)₆]²⁺ + C₂H₃N₃ ⇌ [Ni(C₂H₃N₃)(H₂O)₅]²⁺ + H₂O", "known_error": "Against 553 binding constants that were measured, or follow from measured constants, ωB97M-V's values with no outer waters were 9.3 powers of ten off on average (185% of their mean size), with a mean error of +9.3. The other methods' average misses were: PBE0-D3(BJ) 10.0, r²SCAN-D4 10.1, LC-ωPBE-D3(BJ) 10.4, CCSD(T) 9.1 (on 188). Between like-charged cases that differ only in the ion or the ligand, the 2741 changes were off by 121% of their measured mean size, and 93% of the 1754 of a power of ten or more had the right sign. Within one oxidation state, the 2708 changes were off by 120% of their measured mean size, and 93% of the 1736 of a power of ten or more had the right sign. The check of ωB97M-V, whose marks were 2 powers of ten, 50% and 85%, was missed. For the 270 with a ligand that we class, like this one, as binding by one donor, the mean error was +6.9, with a standard deviation of 5.1. For the 78 with this case's charges, the mean error was +4.3, with a standard deviation of 3.5. For the 43 with this ion, the mean error was +9.3, with a standard deviation of 5.4. Too few have this ligand to give an error for those.", "log₁₀ K of binding": {"ωB97M-V": 2.1, "PBE0-D3(BJ)": 2.8, "r²SCAN-D4": 2.6, "LC-ωPBE-D3(BJ)": 3.4}, "agreement": "The 4 methods agree in sign, and span 1.3, or 62% of ωB97M-V's value. They share the structures and the model of the water, whose errors aren't in that spread.", "in_another_continuum": {"ωB97M-V in C-PCM": 3.2}}], "free_energy's_parts_kJ_per_mol": {"ωB97M-V energy in a vacuum": -139.7, "ωB97M-V SMD solvation": 108.6, "B3LYP-D4 nuclear motion, with spin and symmetry": 19.0, "total with no outer waters": -12.1, "ωB97M-V change to the model with outer waters": -1.5, "total with 12 outer waters": -13.6}, "species": [{"species": "[Ni(H₂O)₆]²⁺", "spin": "triplet", "spins_tried": ["triplet"], "ωB97M-V_⟨S²⟩": 2.003, "coordination_number": 6, "shape": "octahedral", "bonds_to_the_centre": [{"donor": "H₂O", "B3LYP-D4_lengths_Å": [2.083, 2.084, 2.085, 2.086, 2.086, 2.088], "ωB97M-V_bond_orders": [0.17, 0.17, 0.17, 0.17, 0.17, 0.16]}], "ωB97M-V_charges_e": {"Ni": 1.42, "H₂O, on average": 0.1}, "ωB97M-V_spin_on_the_centre": 1.78, "most_positive_proton": {"on": "O", "ωB97M-V_charge_e": 0.436, "B3LYP-D4_bond_length_Å": 0.972}, "ωB97M-V_levels_eV": {"highest filled": -11.33, "lowest empty": 0.349}, "ωB97M-V_dipole_D": 3.65, "ωB97M-V_SMD_solvation_energy_kJ_per_mol": -916.6, "B3LYP-D4_zero_point_energy_kJ_per_mol": 390.5, "B3LYP-D4_symmetric_stretch_of_the_bonds_to_the_centre_cm⁻¹": 361, "symmetry_number": 24, "searched": {"relaxations by the learned potential": 264, "constitutions ranked by DFT": 7, "forms that DFT began to relax": 5}, "its_clusters_with_outer_waters": [{"hydrogen_bonds_given_to_the_outer_waters": 12, "hydrogen_bonds_taken_from_them": 6, "ωB97M-V_charge_on_them_e": 0.51, "B3LYP-D4_bonds_to_the_centre_Å": {"H₂O": [2.1, 2.103, 2.104, 2.112, 2.113, 2.114]}, "ωB97M-V_chemical_potential_less_that_with_no_outer_waters_kJ_per_mol": -19.2}, {"hydrogen_bonds_given_to_the_outer_waters": 12, "hydrogen_bonds_taken_from_them": 5, "ωB97M-V_charge_on_them_e": 0.55, "B3LYP-D4_bonds_to_the_centre_Å": {"H₂O": [2.098, 2.099, 2.101, 2.102, 2.119, 2.124]}, "ωB97M-V_chemical_potential_less_that_with_no_outer_waters_kJ_per_mol": -19.9}, {"hydrogen_bonds_given_to_the_outer_waters": 12, "hydrogen_bonds_taken_from_them": 5, "ωB97M-V_charge_on_them_e": 0.56, "B3LYP-D4_bonds_to_the_centre_Å": {"H₂O": [2.079, 2.094, 2.108, 2.108, 2.121, 2.14]}, "ωB97M-V_chemical_potential_less_that_with_no_outer_waters_kJ_per_mol": -19.3}]}, {"species": "C₂H₃N₃", "spin": "singlet", "the_ligands'_movable_protons_are_on": {"ring N (like atom 1)": 1}, "most_positive_proton": {"on": "N", "ωB97M-V_charge_e": 0.379, "B3LYP-D4_bond_length_Å": 1.021}, "ωB97M-V_most_negative_donor's_charge_e": -0.29, "ωB97M-V_levels_eV": {"highest filled": -9.807, "lowest empty": 1.393}, "ωB97M-V_dipole_D": 6.31, "ωB97M-V_SMD_solvation_energy_kJ_per_mol": -44.7, "B3LYP-D4_zero_point_energy_kJ_per_mol": 155.2, "symmetry_number": 1, "searched": {"relaxations by the learned potential": 132, "constitutions ranked by DFT": 2, "forms that DFT began to relax": 2}, "other_forms": [{"form": "C₂H₃N₃", "spin": "singlet", "the_ligands'_movable_protons_are_on": {"ring N (like atom 2)": 1}, "free_energy_above_it_with_no_outer_waters_kJ_per_mol": {"ωB97M-V": -2.3, "PBE0-D3(BJ)": -2.4, "r²SCAN-D4": -1.6, "LC-ωPBE-D3(BJ)": -3.5}}], "forms_compared_with_outer_waters": {"about": "Each is from its own search, and as DFT left it. Their free energies are by ωB97M-V and the learned potential's vibrations, and are unsure by about 10 kJ/mol. ", "forms": [{"form": "C₂H₃N₃", "spin": "singlet", "the_ligands'_movable_protons_are_on": {"ring N (like atom 1)": 1}, "free_energy_kJ_per_mol": 0}, {"form": "C₂H₃N₃", "spin": "singlet", "the_ligands'_movable_protons_are_on": {"ring N (like atom 2)": 1}, "free_energy_kJ_per_mol": 6}]}, "its_clusters_with_outer_waters": [{"hydrogen_bonds_given_to_the_outer_waters": 1, "hydrogen_bonds_taken_from_them": 2, "ωB97M-V_charge_on_them_e": -0.08, "ωB97M-V_chemical_potential_less_that_with_no_outer_waters_kJ_per_mol": 9.2}, {"hydrogen_bonds_given_to_the_outer_waters": 1, "hydrogen_bonds_taken_from_them": 2, "ωB97M-V_charge_on_them_e": -0.08, "ωB97M-V_chemical_potential_less_that_with_no_outer_waters_kJ_per_mol": 14.7}, {"hydrogen_bonds_given_to_the_outer_waters": 1, "hydrogen_bonds_taken_from_them": 3, "ωB97M-V_charge_on_them_e": -0.08, "ωB97M-V_chemical_potential_less_that_with_no_outer_waters_kJ_per_mol": 14.5}]}, {"species": "[Ni(C₂H₃N₃)(H₂O)₅]²⁺", "spin": "triplet", "spins_tried": ["triplet"], "ωB97M-V_⟨S²⟩": 2.003, "coordination_number": 6, "shape": "octahedral", "opposite_each_other": ["H₂O and H₂O", "H₂O and H₂O", "H₂O and ring N (like atom 1) of C₂H₃N₃"], "bonds_to_the_centre": [{"donor": "ring N (like atom 1) of C₂H₃N₃", "B3LYP-D4_lengths_Å": [2.057], "ωB97M-V_bond_orders": [0.23]}, {"donor": "H₂O", "B3LYP-D4_lengths_Å": [2.098, 2.098, 2.098, 2.1, 2.1], "ωB97M-V_bond_orders": [0.16, 0.16, 0.16, 0.16, 0.16]}], "ωB97M-V_charges_e": {"Ni": 1.39, "C₂H₃N₃": 0.16, "H₂O, on average": 0.09}, "ωB97M-V_spin_on_the_centre": 1.77, "the_ligands'_movable_protons_are_on": {"ring N (like atom 1)": 1}, "most_positive_proton": {"on": "O", "ωB97M-V_charge_e": 0.435, "B3LYP-D4_bond_length_Å": 0.971}, "ωB97M-V_levels_eV": {"highest filled": -10.389, "lowest empty": 0.445}, "ωB97M-V_dipole_D": 3.75, "ωB97M-V_SMD_solvation_energy_kJ_per_mol": -821.9, "B3LYP-D4_zero_point_energy_kJ_per_mol": 488.6, "symmetry_number": 4, "searched": {"relaxations by the learned potential": 176, "constitutions ranked by DFT": 14, "forms that DFT began to relax": 9}, "B3LYP-D4_harmonic_wavenumbers_cm⁻¹": "121i 29 56 70 98 118 124 128 144 144 157 160 169 174 203 217 220 230 272 306 340 343 352 447 469 470 476 525 582 596 604 637 649 669 708 741 818 916 974 999 1098 1110 1190 1238 1334 1409 1476 1560 1574 1580 1582 1590 1593 3289 3303 3565 3661 3746 3747 3748 3751 3796 3820 3820 3821 3822", "B3LYP-D4_atoms_Å": "Ni 0.000 0.000 0.000; C 1.992 -3.013 -2.210; C 1.552 -2.515 -0.999; N 0.899 -1.353 -1.262; N 0.911 -1.106 -2.547; N 1.567 -2.103 -3.114; H 2.550 -3.904 -2.487; H 1.663 -2.906 0.008; O -0.935 1.390 1.263; O 1.809 0.961 0.455; O -0.244 1.301 -1.630; O -1.864 -0.917 -0.308; O 0.340 -1.214 1.676; H -2.097 -1.025 -1.245; H -0.125 -2.066 1.644; H -0.414 2.202 1.377; H 2.162 1.482 -0.285; H 0.002 0.810 -2.438; H 1.696 -2.114 -4.128; H -2.620 -0.456 0.091; H 2.520 0.343 0.692; H -1.811 1.687 0.967; H -1.160 1.593 -1.769; H 0.037 -0.792 2.497", "its_clusters_with_outer_waters": [{"hydrogen_bonds_given_to_the_outer_waters": 10, "hydrogen_bonds_taken_from_them": 4, "ωB97M-V_charge_on_them_e": 0.42, "B3LYP-D4_bonds_to_the_centre_Å": {"ring N (like atom 1) of C₂H₃N₃": [2.08], "H₂O": [2.084, 2.091, 2.121, 2.127, 2.134]}, "ωB97M-V_chemical_potential_less_that_with_no_outer_waters_kJ_per_mol": -17.2}], "the_first_cluster's_B3LYP-D4_atoms_Å": "Ni 0.000 0.000 0.000; C 1.919 -3.083 -2.187; C 1.830 -2.222 -1.110; N 0.709 -1.476 -1.283; N 0.108 -1.823 -2.391; N 0.833 -2.787 -2.934; H 2.637 -3.849 -2.468; H 2.483 -2.097 -0.252; O -0.759 1.501 1.314; O 1.894 0.856 0.152; O -0.425 1.259 -1.654; O -1.943 -0.857 -0.119; O 0.528 -1.186 1.638; H -2.351 -0.651 -0.989; H -0.047 -1.956 1.877; H -0.727 2.380 0.868; H 1.998 1.768 -0.203; H -1.198 0.936 -2.167; H 0.539 -3.208 -3.817; H -2.535 -0.474 0.578; H 2.262 0.883 1.071; H -1.703 1.316 1.530; H -0.631 2.171 -1.344; H 0.576 -0.658 2.457; O 1.026 3.284 -5.521; H 0.484 4.062 -5.315; H 0.486 2.774 -6.146; O -1.074 -3.217 2.477; H -0.620 -3.986 2.854; H -1.469 -3.519 1.618; O 2.886 0.905 2.693; H 3.297 1.755 2.911; H 2.035 0.894 3.192; O -0.433 3.647 -0.334; H 0.523 3.767 -0.550; H -0.865 4.504 -0.462; O 0.317 0.739 3.739; H -0.084 1.269 3.016; H 0.274 1.280 4.565; O -3.136 0.341 1.964; H -4.055 0.604 2.121; H -2.826 -0.157 2.770; O -1.955 -0.997 3.978; H -1.686 -1.822 3.518; H -1.143 -0.446 3.992; O -1.993 -3.613 -0.027; H -2.024 -2.633 -0.130; H -2.909 -3.910 -0.137; O 2.165 3.342 -1.032; H 2.158 2.934 -1.938; H 2.981 3.860 -0.961; O 1.796 1.861 -3.252; H 1.484 2.346 -4.050; H 0.981 1.545 -2.803; O 0.248 2.122 6.095; H 0.717 2.971 6.069; H -0.652 2.350 6.379; O -2.286 -0.378 -2.795; H -2.898 -0.478 -3.539; H -1.549 -1.015 -2.933"}], "notes_on_the_results": {"doubts": ["[Ni(C₂H₃N₃)(H₂O)₅]²⁺: It has an imaginary wavenumber of 121i cm⁻¹, which was counted as real, so it may not be a minimum."]}, "run_times": ["a search by a learned potential (OrbMol-v2, with a cheap continuum), with single points by B3LYP-D4 in C-PCM water in PySCF, 3 runs (3 to 19 atoms): 18 to 114 s each on 8 vCPUs (AMD EPYC, Intel Xeon).", "relaxation of the likeliest forms by B3LYP-D4 in C-PCM water, in PySCF (19 atoms): 481 s on 8 vCPUs (AMD EPYC).", "a search by a learned potential (OrbMol-v2, with a cheap continuum), with single points and forces by B3LYP-D4 in C-PCM water in PySCF, 2 runs (19 to 24 atoms): 189 to 1,091 s each on 8 vCPUs (AMD EPYC).", "relaxation of the likeliest forms by B3LYP-D4 in C-PCM water, in PySCF, 2 runs (3 to 8 atoms): 17 to 45 s each on 4 vCPUs (AMD EPYC).", "vibrations by B3LYP-D4 in C-PCM water, in PySCF, 3 runs (3 to 8 atoms): 5 to 70 s each on 4 vCPUs (AMD EPYC).", "def2-TZVPD single points in PySCF, in four functionals in SMD water, and in ωB97M-V also in C-PCM and a vacuum, 11 runs (3 to 24 atoms): 11 to 1,235 s each on 4 vCPUs (AMD EPYC).", "vibrations by B3LYP-D4 in C-PCM water, in PySCF, 2 runs (19 to 24 atoms): 258 to 809 s each on 16 vCPUs (AMD EPYC).", "a search of outer waters by a learned potential (OrbMol-v2, with a cheap continuum), 10 runs (44 to 60 atoms): 517 to 1,258 s each on 32 vCPUs (AMD EPYC, Intel Xeon).", "relaxation with outer waters by B3LYP-D4 in C-PCM water, in PySCF, 9 runs (44 to 55 atoms): 475 to 1,260 s each on 16 vCPUs (AMD EPYC, Intel Xeon).", "vibrations with outer waters by B3LYP-D4 in C-PCM water, in PySCF, 16 runs (44 to 60 atoms): 1,538 to 2,555 s each on 32 vCPUs (AMD EPYC, Intel Xeon).", "def2-TZVPD single points in PySCF, in three functionals in SMD water, 9 runs (44 to 55 atoms): 438 to 1,486 s each on 16 vCPUs (AMD EPYC, Intel Xeon).", "relaxation of the likeliest forms by B3LYP-D4 in C-PCM water, in PySCF, 2 runs (24 atoms): 136 to 962 s each on 16 vCPUs (AMD EPYC).", "relaxation with outer waters by B3LYP-D4 in C-PCM water, in PySCF (60 atoms): 1,229 s on 32 vCPUs (Intel Xeon).", "def2-TZVPD single points in PySCF, in three functionals in SMD water (60 atoms): 1,277 s on 32 vCPUs (Intel Xeon)."]}